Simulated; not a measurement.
{"property": "adsorption energy", "adsorbate": "SiMe3Cl", "adsorbate_name": "chlorotrimethylsilane", "adsorbate_formula": "C3H9ClSi", "surface": "bare CoSi₂(111), ending in a Si–Co–Si trilayer", "series": ["Adsorption of trimethylsilyl compounds, Me3SiX, on bare CoSi₂(111), ending in a Si–Co–Si trilayer, changing the group X", "Adsorption of the methylchlorosilanes on bare CoSi₂(111), ending in a Si–Co–Si trilayer, changing the number of Cl", "Adsorption of SiMe3Cl on bare silicides and aluminides, changing the compound"], "definition": "The energy of the slab with one adsorbate, less those of the relaxed clean slab and the free adsorbate, so that a negative one means binding. It has no zero-point, thermal or spin–orbit term.", "method": "Plane-wave PAW DFT, with a dipole correction and Gaussian smearing of 0.2 eV, extrapolated to none. r²SCAN+rVV10 relaxed the slabs at a cutoff of 570 eV with a shifted 3×3 mesh. rev-vdW-DF2 and vdW-DF2 each relaxed the lowest structure and its references again, with no search of its own (so a looser form may be lower in it) and with the slab scaled to its own lattice, at 510 eV (570 for vdW-DF2). The free adsorbate is in a box, at Γ with 0.01 eV of smearing, relaxed from a conformer that the learned potential OrbMol chose. The DFT code's cutoffs are the middle of a smooth edge, and its single points have its search for lower electronic states. The slab's runs have no spin.", "slab": "The slab was cut from the bulk crystal, with 3 Si–Co–Si trilayers. The lowest is held at the bulk's places. Its cell has 54 Si and 27 Co, and one adsorbate on one side, which is 0.91 per nm².", "search": "The learned potential PET-MAD with D3 and another learned potential proposed poses from 240 starts and 48 further moves. DFT took a few steps in 10 trials, and went on to relax 4. The search was for the whole molecule, and didn't look for its reactions, whose products may lie much lower. Starts were put in contact, so a barrier may lie between the gas and a structure here.", "known_errors": "This sort of face wasn't checked against measurements. On others r²SCAN+rVV10 mostly bound small adsorbates too strongly, with mean errors of 23% for atoms, radicals and CO on bare metals, 31% for other molecules there and 41% on bare conducting compounds. Against the RPA on its own structures, on Cu, Ru, Mo and TiN, r²SCAN+rVV10 bound molecules more strongly by 0.42 eV on average (44%, in 38 cases), and atoms and radicals by 0.45 eV (12%, in 17). rev-vdW-DF2 did so by 21% and 13%. In 70 random cases, two searches that were at least as thorough as this one differed by over 0.05 eV in five (by up to 1.2 eV, or about 50%), and in a sixth only one of them found a minimum with the molecule whole. So a lower structure is missed in a few per cent or more. In 25 cases, 1.3 to 2 times the area moved the energy by 0.02 eV on average (1%), and 0.19 at most. On ten metallic faces two more held layers moved CO's and O's energies by 0.06 eV on average (2%), and by 0.13 at most.", "adsorption_energy_eV": {"r²SCAN+rVV10": -0.42, "rev-vdW-DF2": -0.4, "vdW-DF2": -0.39}, "agreement": "The 3 functionals agree on the sign. They span 0.03 eV, or 7% of r²SCAN+rVV10's value.", "in_r²SCAN+rVV10": {"geometry": {"about": "A bond here is a distance within 0.4 Å of the sum of two covalent radii, or 0.3 Å with H.", "binding": "No atom of it is within bonding distance of the surface, and it has no ordinary hydrogen bond.", "pair_that_comes_nearest_to_a_bond_ang": {"adsorbate Cl to surface Si": 3.76}, "height_of_its_lowest_Cl_over_the_outermost_Si_ang": 3.16, "its_most_changed_bonds_free_and_adsorbed_ang": {"Si–Cl": [[2.081, 2.092]]}, "largest_move_in_the_slab_but_for_H_ang": {"Co": 0.04}, "shortest_distance_to_its_periodic_images_ang": 6.38}, "parts_of_the_energy_eV": {"straining_the_slab": 0.0, "straining_the_adsorbate": 0.0, "between_its_periodic_images_without_the_slab": 0.0, "joining_the_two_in_those_shapes": -0.42}, "rVV10's_term_within_the_whole_eV": -0.31, "bader_charges_e": {"net_on_the_adsorbate's_atoms": -0.03}, "dipole_of_the_free_adsorbate_debye": 2.26, "work_function_clean_and_covered_eV": [5.33, 4.88], "structure": {"about": "In Å, from the slab's nearest atom, with z along the outward normal.", "cell_ang": [[11.259, 0.0, 0.0], [-5.629, 9.75, 0.0], [0.0, 0.0, 29.0]], "adsorbate": ["Si 1.86 1.08 4.08", "C 1.87 -0.69 3.53", "H 1.04 -1.24 3.98", "H 1.78 -0.77 2.45", "H 2.80 -1.19 3.83", "C 0.32 1.98 3.53", "H -0.57 1.53 3.97", "H 0.36 3.03 3.81", "H 0.21 1.93 2.44", "C 2.10 1.23 5.92", "H 2.14 2.28 6.22", "H 1.28 0.76 6.45", "H 3.03 0.75 6.23", "Cl 3.49 2.03 3.18"], "nearest_atoms_of_the_slab": ["Si 0.00 0.00 0.00", "Si 1.88 3.25 0.01", "Si 3.76 0.01 0.01", "Si -1.87 3.25 0.03", "Si 1.88 -3.25 0.03", "Co 1.88 1.08 -0.67", "Co -1.87 1.08 -0.63", "Co 0.01 -2.17 -0.63", "Si 0.00 2.17 -1.43", "Si 1.88 -1.09 -1.43"]}}, "as_the_other_functionals_relaxed_it": {"rev-vdW-DF2": {"lattice_longer_by_percent": 0.8, "distance_from_its_Cl_to_Si_ang": 3.64}, "vdW-DF2": {"lattice_longer_by_percent": 3.1, "distance_from_its_Cl_to_Si_ang": 3.95}}, "orbital_levels_from_the_vacuum_eV": {"about": "An empty level within 1.2 eV of the vacuum is left out.", "r²SCAN+rVV10": {"free_adsorbate": {"highest_filled": -7.3}}}, "runs_below": "They are those on the slab with its adsorbate, and any that ran out of memory. The references' had like inputs, and are left out with their warnings. The first steps were stopped after six on purpose, which the DFT code can call a failure.", "run_times": ["relaxations with a learned potential, and not DFT (95 atoms): 30 s on one shared H100.", "search for poses with the learned potential PET-MAD-S 1.6.0 and D3 (95 atoms): 1,419 s on 16 vCPUs (Intel Xeon).", "r²SCAN+rVV10 first steps from several poses in the DFT code, 3 runs (95 atoms): 783 to 2,346 s each on 8 vCPUs (AMD EPYC, Intel Xeon).", "r²SCAN+rVV10 relaxation, 4 runs (95 atoms): 137 to 1,520 s each on 8 vCPUs (AMD EPYC, Intel Xeon).", "r²SCAN+rVV10 single point, 2 runs (95 atoms): 588 to 625 s each on 8 vCPUs (Intel Xeon).", "rev-vdW-DF2 relaxation (95 atoms): 588 s on 8 vCPUs (AMD EPYC).", "rev-vdW-DF2 single point (95 atoms): 111 s on 8 vCPUs (AMD EPYC).", "vdW-DF2 relaxation (95 atoms): 1,271 s on 8 vCPUs (Intel Xeon).", "vdW-DF2 single point (95 atoms): 216 s on 8 vCPUs (Intel Xeon)."]}